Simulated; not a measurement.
{"formula": "Hf3CoIrCuAl3", "space_group": "P-6", "property": "magnetic moments under pressure", "method": {"name": "r²SCAN, from cells of slightly less and more volume with the shape and atoms relaxed, at 0 K", "program": "dft", "known_error": "In our tests of r²SCAN on three strongly magnetic metals, the net moment's fall with pressure was within 12% of the measured one in two of them, but three times too small in YFe₂, and in 29 crystals whose d ln m/d ln V was 1 or more, another meta-GGA found no magnetic order in half, and typically differed by a factor of two in the rest."}, "notes": ["The values leave out spin–orbit coupling.", "The remaining notes are on the crystal's structure and ground state.", "r²SCAN puts the magnetic metals Cr, Fe and Co too low in energy beside many of their compounds, so one that has been made can seem unstable, most of all where that element is among its competing phases.", "r²SCAN can give a metal moments that are too large, or that the real one lacks, and can choose the wrong order."], "caution": "Some of these results are doubtful; see the notes after them.", "structure": {"cell": {"a": 7.116, "c": 3.306}, "sites": [["Hf", "3j", 0.0637, 0.3219, 0], ["Co", "1b", 0, 0, 0.5], ["Ir", "1d", "1/3", "2/3", 0.5], ["Cu", "1e", "2/3", "1/3", 0], ["Al", "3k", 0.408, 0.3335, 0.5]], "relaxed_in": "r²SCAN", "starting_structure": "a calculated one from the Open Quantum Materials Database"}, "values": {"log_moment_slope_with_log_volume": null, "hydrostatic_bulk_modulus_GPa": null}, "ground_state": {"method": "r²SCAN", "program": "dft", "energy_above_hull_meV_per_atom": 3, "magnetic_order": "ferromagnetic", "kind_of_order_is_decided_in_this_method": false}, "notes_on_the_results": {"notes": ["Under pressure the cell's shape doesn't follow smoothly, so the numbers that follow may be far off, and don't count as results. With 2% less and more volume (steps of 0.02 in ln V), and the shape and atoms relaxed, in the same magnetic order, the pressure changes by +3.30 and −3.02 GPa, which is a bulk modulus of 158 GPa. Each 1% of volume changes a by 0.29% and c by 0.42%. The integral of the spin density's size, which is 0.17 μB per atom, changes by −4.39% when squeezed and by +3.60% when stretched, so d ln m/d ln V is 2.00. The net moment changes by −0.017 and +0.023 μB per formula unit.", "The remaining notes are on the crystal's structure and ground state.", "The magnetic order is undecided, since the lowest states are too close to rank with confidence."]}, "run_times": {"this_property": ["r²SCAN relaxation in a fixed cell, 7 runs (9 atoms, 735 k-points, spin-polarised): from 25 s (2 steps) to 44 s (3 steps) on 16 vCPUs (AMD EPYC), summing to 4.0 min."]}}